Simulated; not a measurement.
{"formula": "LaAg3Al2", "space_group": "P6/mmm", "property": "electric field gradients and quadrupole couplings", "method": {"name": "r²SCAN", "program": "dft", "known_error": "In our tests on 74 crystals, 83 quadrupole couplings of various elements lay typically 10% from the measured ones, and within 25% four times in five, though small ones can be far off."}, "notes": ["The gradients are for atoms at rest. Vzz is the tensor's principal value of largest size. A coupling is the size of eQVzz/h, for the isotope's tabulated quadrupole moment Q (Stone, IAEA, INDC(NDS)-0833, 2021).", "The remaining notes are on the crystal's structure and ground state.", "A real form can lie above another if it is made at high pressure or temperature. DFT can also misrank two forms, as r²SCAN puts rutile above anatase, and hcp Co above bcc."], "caution": "Some of these results are doubtful; see the notes after them.", "structure": {"cell": {"a": 5.754, "c": 4.239}, "sites": [["La", "1a", 0, 0, 0], ["Ag", "3g", 0.5, 0, 0.5], ["Al", "2c", "1/3", "2/3", 0]], "relaxed_in": "r²SCAN", "starting_structure": "a calculated one from the Materials Project"}, "values": {"sites": {"La": {"Vzz_1e21_V_per_m2": 2.14, "asymmetry": 0.0, "isotope": "139La", "quadrupole_coupling_size_MHz": 10.7, "highest_NQR_line_MHz": 2.28}, "Ag": {"Vzz_1e21_V_per_m2": null}, "Al": {"Vzz_1e21_V_per_m2": -1.84, "asymmetry": 0.0, "Vzz_axis": "along c", "isotope": "27Al", "quadrupole_coupling_size_MHz": 6.53, "highest_NQR_line_MHz": 1.96}}}, "ground_state": {"method": "r²SCAN", "program": "dft", "energy_above_hull_meV_per_atom": 85, "magnetic_order": "none"}, "notes_on_the_results": {"notes": ["In 10²¹ V/m², Vzz comes out as +0.25 (asymmetry 0.04) at Ag. That isn't given as a value, since it changes much with the k-points.", "By Löwdin's projections, Al's p orbital along the axis of Vzz holds 0.96 electrons, and the two across it 0.79 each on average. These counts move charge from anions to cations, so they compare only between sites with like neighbours, and to about 0.03 electron. In our tests an imbalance of under 0.2 electron followed the gradient poorly.", "At La, a coarser mesh of k-points may change the gradient by up to a quarter, or by 0.04 × 10²¹ V/m² where it is small.", "The remaining notes are on the crystal's structure and ground state.", "The crystal lies 85 meV per atom above another structure of this formula, one from the Materials Project in space group Cmmm."]}, "run_times": {"this_property": ["r²SCAN single point with electric field gradients, 2 runs (6 atoms): 15 s (1,815 k-points) and 25 s (3,724 k-points) on 4 vCPUs (AMD EPYC).", "r²SCAN single point (6 atoms, 972 k-points): 13 s on 4 vCPUs (AMD EPYC).", "Together these used 3.5 vCPU-minutes."]}}